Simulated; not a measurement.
{"formula": "FrRb2PtO2", "space_group": "Pnnm", "property": "relaxed structure and formation energy", "method": {"name": "r²SCAN+rVV10", "program": "dft", "known_error": "On compounds with a large volume per atom in our tests, it missed measured formation enthalpies by 0.06 eV per atom and volumes by 1.7% on average."}, "notes": ["The values with spin–orbit coupling rest on a further run, with no atom moved and the spins started along c. All the others leave it out.", "The hull is built from a list of measured and predicted phases of these elements, in the same method. Most of those were relaxed by a learned potential and then loosely by DFT, which in a few left the potential's cell as it was.", "The formation energy is relative to bcc Fr (a calculated form, as the solid has never been made), bcc Rb, fcc Pt and O₂ molecules.", "Our list of phases has no other structure of this formula, so none was compared.", "Nearly all the compounds of Fr from which the hull is built are copies of like elements' compounds, so a missing competing phase is likelier than usual.", "Francium has no stable isotope, so this crystal is radioactive.", "Its gap is called direct or indirect in the zone of the magnetic cell, which is twice as large as the crystal's primitive cell and folds its bands.", "Without a U, the gap in r²SCAN+rVV10 of a compound with moments on an open d shell can be several times too narrow.", "The magnetic orders were compared without spin–orbit coupling, which is strong on Pt, and can change which is lowest.", "r²SCAN+rVV10 can choose the wrong magnetic order, or give one to a crystal that really has none."], "caution": "Some of these results are doubtful; see the notes after them.", "values": {"formation_energy_eV_per_atom": -1.063, "energy_above_hull_meV_per_atom": 2, "band_gap_eV": 0.31, "gap_is_direct": false, "least_direct_gap_eV": 0.38, "density_g_per_cm3": 6.49, "volume_Å3_per_atom": 26.48, "magnetic_order": "antiferromagnetic", "kind_of_order_is_decided_in_this_method": false, "net_moment_μB_per_formula_unit": 0.0, "formation_energy_with_spin_orbit_eV_per_atom": -1.054, "band_gap_with_spin_orbit_eV": 0.22, "dimensions_of_bonding": 3, "is_polar": false, "nearest_neighbours_Å": {"Pt–O": 1.94, "Rb–O": 2.68, "Fr–O": 3.22}, "neighbours": {"Fr": "4 O at 3.22 Å [FrO₄ square, angles 85 to 95°]", "Rb": "3 O (1 at 2.68 and 2 at 2.78 Å) [RbO₃ trigonal plane]", "Pt": "2 O at 1.94 Å (180° apart)", "O": "1 Pt at 1.94 Å, 3 Rb (1 at 2.68 and 2 at 2.78 Å) and 2 Fr at 3.22 Å [OPtRb₃Fr₂ octahedron, angles 73 to 118°]"}, "shortest_distances_of_other_pairs_Å": {"Rb–Pt": 3.45, "Fr–Rb": 3.6, "Fr–Pt": 3.89, "Rb–Rb": 3.92}, "lowest_mixture_of_other_formulas": [{"formula": "Rb3PtO2", "space_group": "Pnnm", "share_of_atoms": 0.375, "formation_energy_eV_per_atom": -1.064, "structure_is_from": "OQMD"}, {"formula": "Rb2PtO2", "space_group": "I4/mmm", "share_of_atoms": 0.312, "formation_energy_eV_per_atom": -1.17, "structure_is_by_analogy": true}, {"formula": "Fr2O", "space_group": "R-3m", "share_of_atoms": 0.25, "formation_energy_eV_per_atom": -1.147, "structure_is_by_analogy": true}, {"formula": "RbPt2", "space_group": "Cmce", "share_of_atoms": 0.062, "formation_energy_eV_per_atom": -0.23, "structure_is_by_analogy": true}], "energy_above_that_mixture_meV_per_atom": 2}, "structure": {"cell": {"a": 6.145, "b": 10.851, "c": 4.766}, "sites": [["Fr", "2a", 0, 0, 0], ["Rb", "4g", 0.4286, 0.2258, 0], ["Pt", "2c", 0, 0.5, 0], ["O", "4g", 0.2243, 0.6253, 0]], "relaxed_in": "r²SCAN+rVV10", "before_relaxation": {"source": "a guess, made by putting other elements into another crystal's structure, with its cell estimated from like compounds, by learned potentials and a fit to DFT's volumes", "space_group": "Pnnm", "cell": {"a": 6.138, "b": 11.206, "c": 4.666}, "sites": [["Fr", "2a", 0, 0, 0], ["Rb", "4g", 0.4193, 0.2296, 0], ["Pt", "2c", 0, 0.5, 0], ["O", "4g", 0.2292, 0.6211, 0]]}}, "notes_on_the_results": {"notes": ["DFT reaches this structure both by itself and after a learned potential has taken the relaxation's first steps. No distortion of lower symmetry was looked for, except any that an order of spins or orbitals brings, so the crystal may be unstable against one.", "The lowest orders that were compared lie within 1 meV per magnetic atom of each other, so in this method the crystal would order only below about 10 K, if at all, unless other pairs of spins couple more strongly.", "The relaxed crystal is itself among the listed phases, one built by analogy with a form of CsRb₂PtO₂.", "The magnetic order is undecided, since the lowest states are too close to rank with confidence.", "The gap depends on the order: in r²SCAN+rVV10 and on the same k-points, another state, with a net moment of 1.0 μB per formula unit, has a gap that is 0.08 eV narrower.", "Spin–orbit coupling changes the gap by at most a third, and on average narrows the direct gaps by under a third of the least one, so the bands are taken not to be inverted by it. Its band edges weren't searched for again with spin–orbit coupling, so its gap with that may be too wide."]}, "run_times": {"relaxation_and_ground_state": ["The learned potential PET-MAD, first guess at the structure, which DFT may not use (12 atoms): 20 s on 4 vCPUs (Intel Xeon).", "r²SCAN+rVV10 single point, 7 runs (12 atoms): from 11 s (40 k-points, light settings) to 48 s (36 k-points, spin-polarised) on 4 vCPUs (AMD EPYC), summing to 2.8 min.", "r²SCAN+rVV10 single point, 9 runs (spin-polarised): from 24 s (24 atoms, 24 k-points, light settings) to 83 s (24 atoms, 60 k-points) on 16 vCPUs, summing to 5.8 min.", "r²SCAN+rVV10 relaxation, 2 runs (12 atoms, spin-polarised): 76 s (48 k-points, 4 steps) and 2.6 min (60 k-points, 8 steps) on 16 vCPUs (Intel Xeon).", "r²SCAN+rVV10 single point with band energies, 3 runs (24 atoms, spin-polarised): from 50 s (24 k-points, bands at 13 k-points) to 2.1 min (60 k-points, bands at 86 k-points) on 16 vCPUs, summing to 4.7 min.", "r²SCAN+rVV10+SOC single point with band energies (24 atoms, 24 k-points, bands at 13 k-points): 9.7 min on 16 vCPUs (Intel Xeon).", "Together these used 6.7 vCPU-hours."]}}